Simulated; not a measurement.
{"formula": "K2TlYF6", "space_group": "R3", "property": "refractive index and optical absorption", "method": {"name": "r²SCAN by independent particles, moved to HSE06's gap, without excitons, local fields, phonons or spin–orbit coupling", "program": "dft", "known_error": "In our tests on 54 crystals with direct gaps over 1.2 eV, it missed the refractive index measured below the gap by 3% on average, while Abbe numbers were about a quarter too high, and absorption near the edge was often only half the measured."}, "notes": ["If p, d or f levels of Tl form a band edge, spin–orbit coupling mixes them, which can shrink the spread between polarisations.", "The onsets share the error of HSE06's gap. In our tests on ten halides of Tl or Pb, HSE06 without spin–orbit coupling missed the measured gap by 0.3 eV on average, either way.", "In our tests on five halides of Tl or Pb, HSE06's gap with the coupling was 0.4 to 1.0 eV narrower than the measured one.", "Coordinates of k are in the reciprocal axes of the conventional cell.", "The remaining notes are on the crystal's structure and ground state.", "The gap of a halide in r²SCAN is typically 25 to 35% too narrow, by our tests.", "With spin–orbit coupling a gap in r²SCAN is usually too narrow, so it needn't be nearer the real one than the gap without."], "caution": "Some of these results are doubtful; see the notes after them.", "structure": {"cell": {"a": 6.495, "c": 16.553}, "sites": [["K", "3a", 0, 0, 0], ["K", "3a", 0, 0, 0.4904], ["Tl", "3a", 0, 0, 0.2201], ["Y", "3a", 0, 0, 0.707], ["F", "9b", 0.0237, 0.3968, 0.4375], ["F", "9b", 0.0794, 0.6764, 0.2888]], "relaxed_in": "r²SCAN", "starting_structure": "a calculated one from the Alexandria database"}, "values": {"refractive_index_at_long_wavelengths": 1.51, "electronic_permittivity": 2.28, "refractive_index_at_589_nm": 1.53, "refractive_index_at_589_nm_by_polarisation": {"across c": 1.53, "along c": 1.52}, "birefringence_at_long_wavelengths": 0.003, "birefringence_at_589_nm": 0.002, "abbe_number": 46, "onset_of_direct_absorption_at_1_per_μm_eV": 6.3, "onset_above_band_gap_eV": 0.02, "onset_of_direct_absorption_at_10_per_μm_eV": 6.51, "direct_absorption_at_589_nm_per_μm": 0, "efficiency_of_an_ideal_solar_cell_0.5_μm_thick_by_direct_absorption_percent": 0.0}, "ground_state": {"method": "r²SCAN", "program": "dft", "energy_above_hull_meV_per_atom": 62, "magnetic_order": "none"}, "notes_on_the_results": {"notes": ["Every transition is moved up by 0.79 eV, which makes the least direct gap 6.29 eV, as in HSE06. That is also its band gap, to within 0.02 eV.", "The transition across r²SCAN's least direct gap, at the zone-boundary point k = (0, 0, 1.5), is allowed: its Kane energy 2|p|²/m is 1.97 eV, as a mean over polarisations (0.00 across c and 5.9 along c).", "Some polarisation reaches 1 per μm at 6.29 eV, and at 6.46 eV all of them do, a spread of 0.17 eV. By axis, it is first reached at 6.46 eV across c and 6.29 eV along c.", "Up to 13 eV, the mean ε₂, smoothed by 0.1 eV, has 6 peaks, of which the lowest in energy and the most prominent are 2.3 at 6.8 eV, 2.9 at 7.6 eV, 1.8 at 8.6 eV and 3.1 at 10.5 eV.", "Spin–orbit coupling, which is left out, narrows the least direct gap by 0.26 eV, and may move the onsets by as much."]}, "run_times": {"this_property": ["HSE06 single point with band energies (10 atoms, 3×3×3 k-mesh, bands at 4 k-points): 19 s on 16 vCPUs (Intel Xeon).", "r²SCAN single point with independent-particle optics (10 atoms, 98 k-points, 87 bands, k·p interpolation between the k-points): 64 s on 4 vCPUs (Intel Xeon).", "r²SCAN single point with independent-particle optics (10 atoms, 98 k-points, 1 k-point for the optics, 29 empty bands): 29 s on 4 vCPUs (Intel Xeon).", "Together these used 11 vCPU-minutes."]}}